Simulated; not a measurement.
{"formula": "ErZnAl", "space_group": "P6_3/mmc", "property": "Bader charges", "method": {"name": "r²SCAN, with Bader's analysis of the density", "program": "our DFT code", "known_error": "In our tests on ten compounds of lanthanides with 4f in the core, our DFT code's charge on the lanthanide was 0.03 to 0.08 e higher than VASP's, and no other element's differed by more."}, "notes": ["A Bader charge is not an oxidation state: in a salt it's usually smaller, and in an alloy it also counts how the atoms share the space.", "Our own script averages the atoms' charges, and gives any maximum of the density on a bond between two like atoms of a non-metal or metalloid to those atoms.", "Electrons between the atoms, as in an electride, count as an atom's unless the density has a maximum there.", "The remaining notes are on the crystal's structure and ground state.", "A real form can lie above another if it is made at high pressure or temperature. DFT can also misrank two forms, as r²SCAN puts rutile above anatase, and hcp Co above bcc.", "Er is calculated as trivalent, with its 4f electrons held in the core, so their moment and levels are left out. Its PAW file is pslibrary's, regenerated with an added f projector that was set by agreement with VASP."], "caution": "The crystal's structure or ground state is in some doubt; see the notes after the results.", "values": {"mean_charges_e": {"Er": 1.44, "Zn": -1.52, "Al": 0.08}, "mean_basin_volumes_Å3": {"Er": 17.1, "Zn": 24.3, "Al": 18.5}}, "structure": {"cell": {"a": 4.412, "c": 7.1}, "sites": [["Er", "2a", 0, 0, 0], ["Zn", "2c", "1/3", "2/3", 0.25], ["Al", "2d", "1/3", "2/3", 0.75]], "relaxed_in": "r²SCAN", "starting_structure": "a calculated one from the Materials Project"}, "ground_state": {"method": "r²SCAN", "program": "our DFT code", "energy_above_hull_meV_per_atom": 27, "magnetic_order_without_4f_moments": "none"}, "notes_on_the_results": {"notes": ["The remaining notes are on the crystal's structure and ground state.", "The crystal lies 27 meV per atom above another structure of this formula, one built by analogy with a form of ErZnGa, in space group P6_3mc."]}, "run_times": {"this_property": ["Our DFT code, r²SCAN single point with Bader charges (6 atoms, 847 k-points): 22 s on 4 vCPUs (Intel Xeon)."]}}